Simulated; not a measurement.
{"formula": "CsAu", "space_group": "Pm-3m", "property": "relaxed structure and ground state", "method": {"name": "BLYP", "program": "dft", "in_general": "The crystal is relaxed with density functional theory in a plane-wave PAW code, using BLYP, a GGA functional, with spin. DFT starts from a learned potential's guess (PET-MAD or PET-OMat) where that lies near the starting structure, and from the starting structure too where the guess goes far. A few collinear magnetic orders are tried wherever a moment survives, and the relaxation keeps the starting symmetry unless such an order lowers it. All this is at 0 K, for perfectly ordered crystals, without zero-point energy, spin–orbit coupling, a Hubbard U or long-range dispersion forces."}, "values": {"volume_Å3_per_atom": 47.35, "density_g_per_cm3": 5.78, "formation_energy_eV_per_atom": -0.645, "band_gap_eV": 1.43, "least_direct_gap_eV": 2.21, "magnetic_order": "none"}, "structure": {"cell": {"a": 4.558}, "sites": [["Cs", "1a", 0, 0, 0], ["Au", "1b", 0.5, 0.5, 0.5]], "relaxed_in": "BLYP", "starting_structure": "a measured one from the Crystallography Open Database", "before_relaxation": {"space_group": "Pm-3m", "cell": {"a": 4.258}, "sites": [["Cs", "1a", 0, 0, 0], ["Au", "1b", 0.5, 0.5, 0.5]]}}, "measured": ["Measured at 293 K: a = 4.258 Å (Zachwieja, Zeitschrift für anorganische und allgemeine Chemie 619, 1095, 1993; COD 1517937). The relaxed volume is 22.7% larger."], "notes_on_the_results": {"notes": ["Relaxed CsAu: space group Pm-3m, 2 atoms in the primitive cell, 47.35 Å³ per atom, 5.78 g/cm³", "Neighbours: Cs has 8 Au at 3.95 Å and 6 Cs at 4.56 Å. Au has 8 Cs at 3.95 Å [cube].", "Formation energy: −0.645 eV per atom, from bcc Cs (space group Im-3m) and fcc Au (space group Fm-3m).", "Magnetism: no moments survive from a start with parallel spins.", "Band gap (BLYP): 1.43 eV, indirect, from R to X. The least direct gap is 2.21 eV, at R."]}, "run_times": {"this_calculation": ["BLYP single point (2 atoms, 108 k-points, spin-polarised): 1 s on 4 vCPUs (AMD EPYC).", "BLYP relaxation, 3 runs (2 atoms): from 2 s (5×5×5 k-mesh, 2 steps) to 5 s (500 k-points, 4 steps) on 4 vCPUs (AMD EPYC), summing to 12 s.", "BLYP single point with band energies, 2 runs (2 atoms, 5×5×5 k-mesh): 1 s (bands at 53 k-points) and 1 s (bands at 28 k-points) on 4 vCPUs (AMD EPYC).", "Together these used 60 vCPU-seconds."]}}